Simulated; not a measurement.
{"material": "amorphous As₅₄Te₄₆", "family": "chalcogenide glasses", "design": {"Ge": 0, "As": 54, "Sb": 0, "Si": 0, "Ga": 0, "chalcogens": {"Te": 100}}, "nominal_atomic_percent": {"As": 54, "Te": 46.0}, "method": "A learned potential (a NEP fitted to r²SCAN-D3) cooled 16 melts of about 400 atoms from 1400 K at 0.5 K/ps in LAMMPS. The melts were cooled under 0.1 GPa, which was then released. The densities and neighbours are the potential's, at 300 K, over the 16 that stayed amorphous. The mean coordination counts an atom's neighbours, which lie within 1.18 times the sum of the covalent radii. The neighbours are counted in the same way. The rest are means over small cells, which the potential quenched faster. r²SCAN-D3 in the DFT code relaxed the atoms without spin, in a cell whose volume the potential had set, and HSE06 was run on the result. A gap lies between a cell's highest filled and lowest empty levels at Γ. The gap without tail states leaves about four orbitals per hundred atoms out of each band. The formation energy is from the elements' crystals, with no correction. The quench is many orders of magnitude faster than any real melt's, and the glass has no hydrogen or pores, so a deposited film may be denser or lighter. This composition may crystallise or unmix when it is really melted. In tests r²SCAN-D3 lowered the potential's resting cells by 20 to 75 meV/atom, so the potential's structures are approximate.", "check_against_measurements": {"summary": "This method's density was compared with 44 bulk chalcogenide glasses. It was 5% low on average and 12% low at worst, and a change between any two was off by 4.4% (root mean square). Between like glasses of one series it did no better than keeping the volume of an atom constant. The error follows the composition, for a reason that is unchecked. Ge–As–Se glasses with at most 25% Ge and at least 60% Se were 6 to 10% too light and GeS₂ 12%, while selenides with 33 to 40% Ge were within 2%, glasses with Ga within about 3%, and tellurides 0 to 5% too light. The number density is the same quantity over the known mean mass, so it has the same errors. No deposited film was compared, and nor was any gap, formation energy or coordination number.", "properties": {"density": {"bar": "met", "least_change_taken_as_resolved": "13%"}, "number density": {"bar": "met", "least_change_taken_as_resolved": "13%"}}}, "density_g_per_cm3": {"mean": 5.284, "standard_error": 0.008}, "atoms_per_nm3": {"mean": 32.09, "standard_error": 0.047}, "mean_coordination": {"mean": 2.663, "standard_error": 0.007}, "formation_energy_ev_per_atom": {"mean": 0.111, "standard_error": 0.003}, "r2scan_gap_ev": {"mean": 0.447, "standard_error": 0.044}, "r2scan_gap_without_tail_states_ev": {"mean": 1.019, "standard_error": 0.027}, "hse06_gap_ev": {"mean": 0.705, "standard_error": 0.053}, "hse06_gap_without_tail_states_ev": {"mean": 1.34, "standard_error": 0.031}, "each_glass_density_g_per_cm3": [5.329, 5.312, 5.305, 5.229, 5.284, 5.283, 5.329, 5.292, 5.243, 5.297, 5.309, 5.259, 5.235, 5.292, 5.27, 5.268], "neighbours": {"As": {"As": {"number": 1.87, "distance_angstrom": 2.512}, "Te": {"number": 1.187, "distance_angstrom": 2.681}}, "Te": {"As": {"number": 1.393, "distance_angstrom": 2.681}, "Te": {"number": 0.806, "distance_angstrom": 2.922}}}, "small_cells": {"asked": 6, "relaxed": 6, "with_hse06": 6, "whose_relaxation_ended_early": 0, "with_crystalline_order": 0}, "run_times": ["a learned potential's quench at 0.5 K/ps in LAMMPS, 4 melts to a run, 4 runs (400 atoms): 6,303 to 6,362 s each on 4 vCPUs (AMD EPYC).", "a learned potential's quench of 6 small cells in LAMMPS (81 atoms): 248 s on 4 vCPUs (AMD EPYC).", "r²SCAN-D3 relaxation, 6 runs (78 to 81 atoms): 66 to 939 s each on 16 vCPUs (AMD EPYC, Intel Xeon).", "r²SCAN-D3 single point, 6 runs (78 to 81 atoms): 9 to 14 s each on 16 vCPUs (AMD EPYC).", "HSE06 single point, 6 runs (78 to 81 atoms): 25 to 105 s each on 16 vCPUs (AMD EPYC, Intel Xeon)."]}